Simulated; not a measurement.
{"formula": "Sr2GeSe4", "space_group": "Ama2", "property": "point defect", "of": {"defect": "interstitial H"}, "method": {"name": "r²SCAN+rVV10 supercell at one k-point, searched from several starting structures in PBEsol, corrected for its size, and set against HSE06's band edges", "program": "VASP 6.6.1, with our DFT code for the band edges and the permittivity, and pydefect 0.10.1 for the correction", "known_error": "Hydrogen's levels were 0.07 eV from measured ones on average in eight semiconductors; formation energies were 0.5 eV off for Schottky and Frenkel pairs, nearly all in halides, and a like calculation of neutral oxygen vacancies was 0.8 eV off."}, "notes": ["Charges from +1 to −1 were calculated, in a supercell of 56 atoms whose images lie 12.7 Å apart. There, at one mean-value k-point, away from Γ, VASP relaxed eleven defect structures with PBEsol, and then, with r²SCAN+rVV10, the best at each charge that the defect held. A relaxation stops, often at its first step in the second functional, once it is predicted to gain under 4 meV more in the first or 8 meV in the second, and that gain is counted. One that runs out of steps may have up to 50 meV left. The size correction (after Kumagai and Oba) uses a static permittivity of 10.8 to 11.2 by axis.", "H₂ is taken as no richer than at 1000 K and 1 bar, and all else is at 0 K.", "Only its likeliest places were calculated, so a lower one may have been missed. Only the nearest neighbours are listed, so longer bonds may be left out. HSE06 often makes so wide a gap too narrow, by a few tenths of an eV or, in the widest, by over 2 eV, so levels may lie further from one edge or both than is given, and one just inside the true gap may be missed. The edges' error also passes into the formation energies of charged states, and of those with a shallow or localised carrier.", "The remaining notes are on the crystal's structure and ground state.", "The gap in r²SCAN+rVV10 is typically 20 to 30% too narrow, by our tests."], "caution": "Some of these results are doubtful; see the notes after them.", "values": {"host_band_gap_eV": 2.7, "stable_charges": [1, -1], "transition_levels": [{"charges": "+1/-1", "above_valence_band_eV": 1.92, "below_conduction_band_eV": 0.78}], "formation_energy_with_fermi_level_at_valence_band_top_eV": {"+1": 0.1, "-1": 3.93}, "formation_energy_with_fermi_level_in_mid_gap_eV": 1.45, "growth_for_these_energies": {"favours_the_defect": "most", "chemical_potentials_from_elements_at_0_K_eV": {"H": -0.71}, "in_equilibrium_with": ["H₂ gas at 1000 K and 1 bar"]}}, "structure": {"cell": {"a": 10.277, "b": 10.537, "c": 7.426}, "sites": [["Sr", "4a", 0, 0, 0], ["Sr", "4b", 0.25, 0.1921, 0.4456], ["Ge", "4b", 0.25, 0.2749, 0.9635], ["Se", "4b", 0.25, 0.0763, 0.8119], ["Se", "4b", 0.25, 0.4312, 0.7342], ["Se", "8c", 0.0605, 0.2828, 0.1435]], "relaxed_in": "r²SCAN+rVV10", "starting_structure": "a measured one from the Crystallography Open Database"}, "ground_state": {"method": "r²SCAN+rVV10", "program": "our DFT code", "energy_above_hull_meV_per_atom": 0, "magnetic_order": "none"}, "notes_on_the_results": {"notes": ["Aligned by the mean electrostatic potential, HSE06's valence-band top lies 0.32 eV below r²SCAN+rVV10's, and its conduction-band bottom 0.25 eV above r²SCAN+rVV10's, whose gap is 2.12 eV with the supercell's settings. Unless it is said below, a deep level stays put while those edges move, so its depth changes by that edge's shift.", "The level (+1/−1) takes more than one electron at once (negative U), and there the charge 0 lies 0.10 eV higher with its electron self-trapped (and its self-interaction taken out).", "At a charge of +1, it has 1 Se at 1.47 Å. At a charge of −1, it has 1 Ge at 1.60 Å and 1 Sr at 2.39 Å.", "The following capture's numbers are only for information, and aren't settled, since one of its two states is never stable. At a charge of 0 the defect can capture a hole from the valence-band top, which frees 2.02 eV. The atoms then move, by 6.4 amu^½ Å in mass-weighted distance, and give 0.73 eV to phonons, so the emission peaks at 1.29 eV. Of that relaxation, 0.13 eV is the correction for the cell's size, mostly for the ions' polarisation beyond it. The motion and its forces are only those within the cell. By the forces that set off that motion, the phonons' mean energy is 19 meV, and so the Huang–Rhys factor is 38. That makes the band 0.28 eV wide at half its height in the cold, and 0.47 eV at 300 K. The two states' parabolas cross 0.56 eV up, which is the classical barrier to capture without light. Any error in HSE06's gap passes into these energies. This capture is at the level (+1/0), 2.02 eV above the valence-band top and 0.68 eV below the conduction-band bottom. That isn't among the levels above, since the state at a charge of 0 misses being stable by 0.10 eV where it comes nearest. In that state the electron traps itself. 28% of its orbital is on one Ge, with 54% in all on four Se nearby. The Ge's 4 bonds to Se, of 2.34 to 2.47 Å, lengthen by between 0.09 and 0.30 Å.", "With the Fermi level at the valence-band top, the formation energy is 2.12 eV at a charge of 0. By these runs that charge is never stable."]}, "run_times": {"this_property": ["Our DFT code, r²SCAN single point, 2 runs (14 atoms): 21 s (32 k-points) and 46 s (96 k-points) on 4 vCPUs (Intel Xeon Platinum 8488C).", "Our DFT code, r²SCAN single point with band energies (14 atoms, 32 k-points, bands at 54 k-points): 19 s on 16 vCPUs (AMD EPYC).", "Our DFT code, r²SCAN single point with band energies, 2 runs (14 atoms): 19 s (32 k-points, bands at 8 k-points) and 31 s (63 k-points, bands at 4 k-points) on 4 vCPUs (AMD EPYC).", "Our DFT code, HSE06 single point with band energies (14 atoms, 32 k-points, bands at 1 k-point): 2.8 min on 16 vCPUs (AMD EPYC).", "Our DFT code, r²SCAN DFPT Γ-point phonons, permittivity and Born charges with their ground state (14 atoms, 48 k-points, further k-points of its own for the field's response): 1.7 min on 16 vCPUs (AMD EPYC).", "pydefect, finite-size charge corrections, 15 runs: 1 to 3 s each on 4 vCPUs, summing to 32 s.", "Its runs, timed or not, include those on the perfect crystal, and any on an element, but not those behind its hull of competing phases."]}}